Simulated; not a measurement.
{"formula": "Zr2PdPtSn2", "space_group": "Pm", "property": "electric field gradients and quadrupole couplings", "method": {"name": "r²SCAN", "program": "dft", "known_error": "In our tests on 74 crystals, 83 quadrupole couplings of various elements lay typically 10% from the measured ones, and within 25% four times in five, though small ones can be far off."}, "notes": ["The gradients are for atoms at rest. Vzz is the tensor's principal value of largest size. A coupling is the size of eQVzz/h, for the isotope's tabulated quadrupole moment Q (Stone, IAEA, INDC(NDS)-0833, 2021). A site's number counts its element's sites in the structure's order.", "Spin–orbit coupling is left out, which can move the gradients at and beside Pt and Sn. In our tests it moved some heavy elements' by next to nothing, and Bi's in Bi₂Se₃ by over half.", "The remaining notes are on the crystal's structure and ground state.", "In an intermetallic compound, boride, carbide or silicide of a transition metal, the gap in r²SCAN can be too wide as well as too narrow."], "caution": "Some of these results are doubtful; see the notes after them.", "values": {"sites": {"Zr1": {"Vzz_1e21_V_per_m2": -1.62, "asymmetry": 0.99, "isotope": "91Zr", "quadrupole_coupling_size_MHz": 6.88, "highest_NQR_line_MHz": 1.82}, "Zr2": {"Vzz_1e21_V_per_m2": 1.52, "asymmetry": 0.19, "Vzz_axis": "towards a neighbouring Pd", "isotope": "91Zr", "quadrupole_coupling_size_MHz": 6.47, "highest_NQR_line_MHz": 1.93}, "Zr3": {"Vzz_1e21_V_per_m2": 1.45, "asymmetry": 0.07, "Vzz_axis": "towards a neighbouring Pd", "isotope": "91Zr", "quadrupole_coupling_size_MHz": 6.17, "highest_NQR_line_MHz": 1.85}, "Zr4": {"Vzz_1e21_V_per_m2": 0.077, "asymmetry": 0.14, "Vzz_axis": "towards a neighbouring Pd", "isotope": "91Zr", "quadrupole_coupling_size_MHz": 0.328, "highest_NQR_line_MHz": 0.098}, "Zr5": {"Vzz_1e21_V_per_m2": -1.6, "asymmetry": 0.04, "Vzz_axis": "towards a neighbouring Pt", "isotope": "91Zr", "quadrupole_coupling_size_MHz": 6.82, "highest_NQR_line_MHz": 2.04}, "Zr6": {"Vzz_1e21_V_per_m2": -1.66, "asymmetry": 0.97, "isotope": "91Zr", "quadrupole_coupling_size_MHz": 7.05, "highest_NQR_line_MHz": 1.87}, "Zr7": {"Vzz_1e21_V_per_m2": 1.58, "asymmetry": 0.96, "Vzz_axis": "along b", "isotope": "91Zr", "quadrupole_coupling_size_MHz": 6.71, "highest_NQR_line_MHz": 1.79}, "Zr8": {"Vzz_1e21_V_per_m2": 1.44, "asymmetry": 0.07, "Vzz_axis": "towards a neighbouring Pd", "isotope": "91Zr", "quadrupole_coupling_size_MHz": 6.15, "highest_NQR_line_MHz": 1.84}, "Pd1": {"Vzz_1e21_V_per_m2": null}, "Pd2": {"Vzz_1e21_V_per_m2": null}, "Pd3": {"Vzz_1e21_V_per_m2": null}, "Pd4": {"Vzz_1e21_V_per_m2": null}, "Pt1": {"Vzz_1e21_V_per_m2": null}, "Pt2": {"Vzz_1e21_V_per_m2": null}, "Pt3": {"Vzz_1e21_V_per_m2": null}, "Pt4": {"Vzz_1e21_V_per_m2": null}, "Sn1": {"Vzz_1e21_V_per_m2": 2.2, "asymmetry": 0.14}, "Sn2": {"Vzz_1e21_V_per_m2": 2.67, "asymmetry": 0.91}, "Sn3": {"Vzz_1e21_V_per_m2": -2.76, "asymmetry": 0.83}, "Sn4": {"Vzz_1e21_V_per_m2": -2.31, "asymmetry": 0.04}, "Sn5": {"Vzz_1e21_V_per_m2": 2.73, "asymmetry": 0.98}, "Sn6": {"Vzz_1e21_V_per_m2": 0.36, "asymmetry": 0.1}, "Sn7": {"Vzz_1e21_V_per_m2": 2.32, "asymmetry": 0.14}, "Sn8": {"Vzz_1e21_V_per_m2": 2.59, "asymmetry": 0.24}}}, "structure": {"cell": {"a": 7.8, "b": 4.503, "c": 14.933, "beta": 100.01}, "sites": [["Zr", "1a", 0, 0, 0], ["Zr", "1a", 0.2494, 0, 0.7497], ["Zr", "1a", 0.4988, 0, 0.499], ["Zr", "1a", 0.7494, 0, 0.2496], ["Zr", "1b", 0.2479, 0.5, 0.2491], ["Zr", "1b", 0.4974, 0.5, 0.9989], ["Zr", "1b", 0.7477, 0.5, 0.7491], ["Zr", "1b", 0.9981, 0.5, 0.499], ["Pd", "1a", 0.436, 0, 0.3114], ["Pd", "1a", 0.6859, 0, 0.0619], ["Pd", "1a", 0.936, 0, 0.8119], ["Pd", "1b", 0.9359, 0.5, 0.3116], ["Pt", "1a", 0.1863, 0, 0.562], ["Pt", "1b", 0.1865, 0.5, 0.0621], ["Pt", "1b", 0.4361, 0.5, 0.8116], ["Pt", "1b", 0.6858, 0.5, 0.5619], ["Sn", "1a", 0.1234, 0, 0.3732], ["Sn", "1a", 0.3762, 0, 0.1252], ["Sn", "1a", 0.6262, 0, 0.8753], ["Sn", "1a", 0.8741, 0, 0.6253], ["Sn", "1b", 0.1211, 0.5, 0.8738], ["Sn", "1b", 0.3731, 0.5, 0.624], ["Sn", "1b", 0.6229, 0.5, 0.3729], ["Sn", "1b", 0.8714, 0.5, 0.1246]], "relaxed_in": "r²SCAN", "starting_structure": "a calculated one from the Open Quantum Materials Database"}, "ground_state": {"method": "r²SCAN", "program": "dft", "energy_above_hull_meV_per_atom": 1, "magnetic_order": "none"}, "notes_on_the_results": {"notes": ["In 10²¹ V/m², Vzz comes out as −0.09 (asymmetry 0.84) at Pd1, −0.24 (asymmetry 0.63) at Pd2, +0.09 (asymmetry 0.89) at Pd3, +0.13 (asymmetry 0.60) at Pd4, +1.09 (asymmetry 0.50) at Pt1, +0.45 (asymmetry 0.14) at Pt2, −0.75 (asymmetry 0.31) at Pt3 and +0.76 (asymmetry 0.67) at Pt4. That isn't given as a value, since it's what is left of large parts that cancel, on which our codes have disagreed.", "Where the asymmetry is near 1, Vzz's sign and axis say little."]}, "run_times": {"this_property": ["r²SCAN single point with electric field gradients (24 atoms, 64 k-points): 31 s on 16 vCPUs (AMD EPYC)."]}}